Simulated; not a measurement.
{"formula": "La2YFeSn", "space_group": "P4/mmm", "property": "plasma frequency and Fermi velocity", "method": {"name": "r²SCAN", "program": "The DFT code and BoltzTraP2 26.3.1", "known_error": "In our tests on 28 metals, its plasma frequencies missed the measured ones by 13% in the median and were mostly too high, most of all in the magnets Fe and FeSn, at 1.7 and 2.6 times the measured."}, "notes": ["BoltzTraP2 interpolated the bands from 1195 irreducible k-points. The sums over the Fermi surface are at 300 K, without spin–orbit coupling. The plasma frequency is Drude's, unscreened. All electrons are taken to have one mean free path λ, which isn't calculated. Correlations that make electrons heavier are left out.", "These are the figures of the magnetic order that is given, and can change much with that order.", "The remaining notes are on the crystal's structure and ground state.", "r²SCAN puts the magnetic metals Cr, Fe and Co too low in energy beside many of their compounds, so one that has been made can seem unstable, most of all where that element is among its competing phases."], "caution": "The crystal's structure or ground state is in some doubt; see the notes after the results.", "values": {"plasma_frequency_eV": 3.68, "rms_fermi_velocity_1e5_m_per_s": 5.16, "resistivity_times_mean_free_path_1e-16_ohm_m2": 20.6, "lowest_plasma_frequency_eV": 2.64, "highest_plasma_frequency_eV": 4.1, "resistivity_times_mean_free_path_along_best_axis_1e-16_ohm_m2": 17.5, "resistivity_times_mean_free_path_along_worst_axis_1e-16_ohm_m2": 32.2}, "structure": {"cell": {"a": 5.037, "c": 5.433}, "sites": [["La", "2e", 0, 0.5, 0.5], ["Y", "1a", 0, 0, 0], ["Fe", "1b", 0, 0, 0.5], ["Sn", "1c", 0.5, 0.5, 0]], "relaxed_in": "r²SCAN", "starting_structure": "a calculated one from the Alexandria database"}, "ground_state": {"method": "r²SCAN", "program": "dft", "energy_above_hull_meV_per_atom": 185, "magnetic_order": "antiferromagnetic", "kind_of_order_is_decided_in_this_method": false}, "notes_on_the_results": {"notes": ["The plasma frequency is 4.10 eV in the ab plane and 2.64 along c, with a root mean square of 3.68. On their own k-mesh, these sums have 0.54 states per eV and atom at the Fermi level.", "The resistivity times λ is 17.5 × 10⁻¹⁶ Ω m² in the ab plane and 32.2 along c, with a harmonic mean of 20.6.", "The remaining notes are on the crystal's structure and ground state.", "The magnetic order is undecided, since the lowest states are too close to rank with confidence. DFT often gives a metal weak moments that the real one lacks, so this one's may not be real."]}, "run_times": {"this_property": ["r²SCAN single point with band energies, 10 runs (10 atoms, 7×7×7 k-mesh, spin-polarised): from 51 s (bands at 480 k-points) to 1.9 min (bands at 597 k-points) on 16 vCPUs, summing to 13 min.", "BoltzTraP2, band interpolation and Boltzmann transport, 5 runs (10 atoms, 14 bands): from 5 s (40 irreducible k-points) to 15 s (1,195 irreducible k-points) on 4 vCPUs (AMD EPYC), summing to 39 s.", "Together these used 3.6 vCPU-hours."]}}